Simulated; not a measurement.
{"formula": "Y3Pd3Al", "space_group": "Cmcm", "property": "electric field gradients and quadrupole couplings", "method": {"name": "r²SCAN", "program": "our DFT code", "known_error": "In our tests on 74 crystals, 83 quadrupole couplings of various elements lay typically 10% from the measured ones, and within 25% four times in five, though small ones can be far off."}, "notes": ["The gradients are for atoms at rest. Vzz is the tensor's principal value of largest size. A coupling is the size of eQVzz/h, for the isotope's tabulated quadrupole moment Q (Stone, IAEA, INDC(NDS)-0833, 2021). A site's number counts its element's sites in the structure's order."], "caution": "Some of these results are doubtful; see the notes after them.", "structure": {"cell": {"a": 4.043, "b": 10.341, "c": 14.457}, "sites": [["Y", "4c", 0, 0.0112, 0.25], ["Y", "8f", 0, 0.289, 0.1043], ["Pd", "4c", 0, 0.7292, 0.25], ["Pd", "8f", 0, 0.4255, 0.5901], ["Al", "4a", 0, 0, 0]], "relaxed_in": "r²SCAN", "starting_structure": "a calculated one from the Alexandria database"}, "values": {"sites": {"Y1": {"Vzz_1e21_V_per_m2": -0.46, "asymmetry": 0.99}, "Y2": {"Vzz_1e21_V_per_m2": 3.0, "asymmetry": 0.73}, "Pd1": {"Vzz_1e21_V_per_m2": -9.26, "asymmetry": 0.94, "isotope": "105Pd", "quadrupole_coupling_size_MHz": 148, "highest_NQR_line_MHz": 39.5}, "Pd2": {"Vzz_1e21_V_per_m2": 8.95, "asymmetry": 0.85, "isotope": "105Pd", "quadrupole_coupling_size_MHz": 143, "highest_NQR_line_MHz": 38.7}, "Al": {"Vzz_1e21_V_per_m2": 1.44, "asymmetry": 0.68, "Vzz_axis": "at 79° to its shortest bond (to Pd)", "isotope": "27Al", "quadrupole_coupling_size_MHz": 5.12, "highest_NQR_line_MHz": 1.43}}}, "ground_state": {"method": "r²SCAN", "program": "our DFT code", "energy_above_hull_meV_per_atom": 42, "magnetic_order": "none"}, "notes_on_the_results": {"notes": ["By Löwdin's projections, Al's p orbital along the axis of Vzz holds 0.89 electrons, and the two across it 0.83 each on average. These counts move charge from anions to cations, so they compare only between sites with like neighbours, and to about 0.03 electron. In our tests an imbalance of under 0.2 electron followed the gradient poorly.", "The gradient at Pd1 and Pd2 is what is left of large parts that cancel. In our repeats of gradients over 0.3 × 10²¹ V/m² that passed our other checks, our DFT code's and VASP's sizes differed by over a quarter at 3 of 36 sites of Pd and 12 of 55 of Pt.", "At Y1, Y2, Pd1 and Pd2, a coarser mesh of k-points may change the gradient by up to a quarter, or by 0.04 × 10²¹ V/m² where it is small.", "Where the asymmetry is near 1, Vzz's sign and axis say little."]}, "run_times": {"this_property": ["Our DFT code, r²SCAN single point with electric field gradients, 2 runs (14 atoms): 11 s (300 k-points) and 24 s (648 k-points) on 16 vCPUs (Intel Xeon).", "Our DFT code, r²SCAN single point (14 atoms, 300 k-points): 10 s on 16 vCPUs (AMD EPYC).", "Together these used 12 vCPU-minutes."]}}